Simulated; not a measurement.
{"formula": "Sr6PaO8", "space_group": "Fm-3m", "property": "a calculation that gave no result", "of": {"calculation": "a fit to the energies of spin orders", "settings": {"transition": "Néel"}}, "method": {"name": "a fit to the energies of spin orders, for the crystal as relaxed in r²SCAN", "program": "The DFT code for the ground state"}, "notes": ["The remaining notes are on the crystal's structure and ground state.", "Few compounds of Pa have been made, so a missing competing phase is likelier than usual.", "A partly filled 5f shell has several states in r²SCAN, and a calculation can end in one that is up to 0.1 eV per atom above the lowest, with another gap and another ranking of the magnetic orders.", "r²SCAN puts the filled 5f levels of protactinium too high and the empty ones too low, so the real gap may be much wider than r²SCAN's, as it was by 1.5 to 2 eV in our tests of three dioxides.", "The ground state's two gaps alone don't show whether spin–orbit coupling has inverted the bands.", "r²SCAN can choose the wrong magnetic order, or give one to a crystal that really has none."], "caution": "The crystal's structure or ground state is in some doubt; see the notes after the results.", "structure": {"cell": {"a": 10.299}, "sites": [["Sr", "24d", 0, 0.25, 0.25], ["Pa", "4a", 0, 0, 0], ["O", "8c", 0.25, 0.25, 0.25], ["O", "24e", 0.2193, 0, 0]], "relaxed_in": "r²SCAN", "starting_structure": "a calculated one from the Alexandria database"}, "ground_state": {"method": "r²SCAN", "program": "dft", "energy_above_hull_meV_per_atom": 30, "magnetic_order": "antiferromagnetic", "kind_of_order_is_decided_in_this_method": false}, "notes_on_the_results": {"notes": ["The script that sets up and analyses its runs stopped with an error, which tells nothing about the crystal or the program.", "The remaining notes are on the crystal's structure and ground state.", "The ground state's moments on protactinium are the spins alone, without the orbital moments that spin–orbit coupling brings. The real moments on protactinium, and their order, may be quite different, or they may vanish.", "The magnetic order is undecided, since the lowest states are too close to rank with confidence. The spins lie 7.3 Å or more apart and hardly couple, so they would be paramagnetic at all but the lowest temperatures.", "The gap depends on the order: in r²SCAN and on the same k-points, another state, with a net moment of 1.0 μB per formula unit, has a gap that is 0.13 eV narrower."]}, "run_times": {"this_calculation": ["r²SCAN single point, 4 runs (30 atoms, spin-polarised): from 10 s (32 k-points) to 28 s (36 k-points) on 16 vCPUs (Intel Xeon), summing to 63 s.", "UppASD, classical Heisenberg Monte Carlo temperature scan with the model's ground state, unfinished (2 spins and 12 couplings per cell, supercells of some thousands of spins): 2.4 min on 16 vCPUs (AMD EPYC).", "Together these used 54 vCPU-minutes."]}}